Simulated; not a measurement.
{"series": "A free film of monoclinic (P2₁/c) HfO2 with (111) faces, 5 layers of cations thick, at its crystal's own lattice, with n × (O replaced by 2 F) on each face of the cell", "what_changes": "the number n", "about": "These values are gathered from the members' own records, and the series may have further members that aren't given here. A pair of members is compared in the methods that have both. The methods disagree on it if two put it in opposite orders, each by more than any stated margin, and it's otherwise too close to tell if one is within that margin. Signs are counted likewise. A percentage is null where the mean size is within the margin. Agreement between methods doesn't show that they're right.", "quantities": [{"quantity": "the mean surface energy of its two faces, against free HF and H2O at 0 K, in J/m²", "methods_and_checks": ["Single points, in VASP unless another code is named, on r²SCAN+rVV10 structures that the learned potential PET-MAD searched, at 0 K with static nuclei. One-shot HSE06 is HSE06's energy and levels on r²SCAN+rVV10's orbitals, without self-consistency. It hasn't been checked against measurements. A search with twice the effort, from another seed, found a lower form, by over 0.02 J/m², in 3 of 34 films with an ending or moved ions that keep their phase. The largest gain was 0.09 J/m², or 8% of their mean surface energy. The records give the forms so found, but a film with no such start may have missed as much."], "members": [{"member": "n = 1", "r²SCAN+rVV10": 0.896, "r²SCAN": 0.678, "PBEsol": 0.676, "LDA": 0.839, "one-shot HSE06": 0.615}, {"member": "n = 2", "r²SCAN+rVV10": 0.226, "r²SCAN": 0.033, "PBEsol": 0.102, "LDA": 0.17, "one-shot HSE06": 0.036}, {"member": "n = 4", "note": "It was cut through a plane of cations, which left at least one face grooved or stepped, with its outer plane only partly filled. Its layers here are equal groups of cations in order of their heights as cut, and one may span two planes. It lies on another cut of the crystal than the one that breaks the fewest bonds, on which it ended higher or left its phase. Like films may lie on either cut, and a difference between them can be mainly due to that. The bare film that its change counts from lies on another cut of the crystal, so that change includes rearranging the film from one cut to the other. Its cut leaves two unlike faces.", "r²SCAN+rVV10": -0.809, "r²SCAN": -1.0, "PBEsol": -0.779, "LDA": -0.834, "one-shot HSE06": -0.89}], "agreement": {"margin": 0.02, "all methods": {"on_each_member's_sign": {"agree": 3, "disagree": 0}, "on_each_pair's_order": {"agree": 3, "disagree": 0}}, "r²SCAN against r²SCAN+rVV10": {"on_each_member's_sign": {"agree": 3, "disagree": 0}, "on_each_pair's_order": {"agree": 3, "disagree": 0}, "mean_difference": -0.201, "mean_absolute_difference_as_percent_of_the_mean_size": 31.2, "mean_absolute_difference_in_changes_between_members_as_percent_of_their_mean_size": 1.6}, "PBEsol against r²SCAN+rVV10": {"on_each_member's_sign": {"agree": 3, "disagree": 0}, "on_each_pair's_order": {"agree": 3, "disagree": 0}, "mean_difference": -0.105, "mean_absolute_difference_as_percent_of_the_mean_size": 19.4, "mean_absolute_difference_in_changes_between_members_as_percent_of_their_mean_size": 14.7}, "LDA against r²SCAN+rVV10": {"on_each_member's_sign": {"agree": 3, "disagree": 0}, "on_each_pair's_order": {"agree": 3, "disagree": 0}, "mean_difference": -0.046, "mean_absolute_difference_as_percent_of_the_mean_size": 7.1, "mean_absolute_difference_in_changes_between_members_as_percent_of_their_mean_size": 1.9}, "one-shot HSE06 against r²SCAN+rVV10": {"on_each_member's_sign": {"agree": 3, "disagree": 0}, "on_each_pair's_order": {"agree": 3, "disagree": 0}, "mean_difference": -0.184, "mean_absolute_difference_as_percent_of_the_mean_size": 28.6, "mean_absolute_difference_in_changes_between_members_as_percent_of_their_mean_size": 11.7}}}, {"quantity": "the film's energy over the compound's usual crystal, against free HF and H2O at 0 K, in meV per cation", "methods_and_checks": ["Single points, in VASP unless another code is named, on r²SCAN+rVV10 structures that the learned potential PET-MAD searched, at 0 K with static nuclei. One-shot HSE06 is HSE06's energy and levels on r²SCAN+rVV10's orbitals, without self-consistency. It hasn't been checked against measurements. A search with twice the effort, from another seed, found a lower form, by over 0.02 J/m², in 3 of 34 films with an ending or moved ions that keep their phase. The largest gain was 0.09 J/m², or 8% of their mean surface energy. The records give the forms so found, but a film with no such start may have missed as much."], "members": [{"member": "n = 1", "r²SCAN+rVV10": 271.8, "r²SCAN": 205.7, "PBEsol": 205.1, "LDA": 254.5, "one-shot HSE06": 186.4}, {"member": "n = 2", "r²SCAN+rVV10": 68.4, "r²SCAN": 10.1, "PBEsol": 30.8, "LDA": 51.4, "one-shot HSE06": 11.0}, {"member": "n = 4", "note": "It was cut through a plane of cations, which left at least one face grooved or stepped, with its outer plane only partly filled. Its layers here are equal groups of cations in order of their heights as cut, and one may span two planes. It lies on another cut of the crystal than the one that breaks the fewest bonds, on which it ended higher or left its phase. Like films may lie on either cut, and a difference between them can be mainly due to that. The bare film that its change counts from lies on another cut of the crystal, so that change includes rearranging the film from one cut to the other. Its cut leaves two unlike faces.", "r²SCAN+rVV10": -245.5, "r²SCAN": -303.4, "PBEsol": -236.3, "LDA": -252.9, "one-shot HSE06": -269.8}], "agreement": {"margin": 3.0, "all methods": {"on_each_member's_sign": {"agree": 3, "disagree": 0}, "on_each_pair's_order": {"agree": 3, "disagree": 0}}, "r²SCAN against r²SCAN+rVV10": {"on_each_member's_sign": {"agree": 3, "disagree": 0}, "on_each_pair's_order": {"agree": 3, "disagree": 0}, "mean_difference": -60.8, "mean_absolute_difference_as_percent_of_the_mean_size": 31.1, "mean_absolute_difference_in_changes_between_members_as_percent_of_their_mean_size": 1.6}, "PBEsol against r²SCAN+rVV10": {"on_each_member's_sign": {"agree": 3, "disagree": 0}, "on_each_pair's_order": {"agree": 3, "disagree": 0}, "mean_difference": -31.7, "mean_absolute_difference_as_percent_of_the_mean_size": 19.4, "mean_absolute_difference_in_changes_between_members_as_percent_of_their_mean_size": 14.7}, "LDA against r²SCAN+rVV10": {"on_each_member's_sign": {"agree": 3, "disagree": 0}, "on_each_pair's_order": {"agree": 3, "disagree": 0}, "mean_difference": -13.9, "mean_absolute_difference_as_percent_of_the_mean_size": 7.1, "mean_absolute_difference_in_changes_between_members_as_percent_of_their_mean_size": 1.9}, "one-shot HSE06 against r²SCAN+rVV10": {"on_each_member's_sign": {"agree": 3, "disagree": 0}, "on_each_pair's_order": {"agree": 3, "disagree": 0}, "mean_difference": -55.7, "mean_absolute_difference_as_percent_of_the_mean_size": 28.5, "mean_absolute_difference_in_changes_between_members_as_percent_of_their_mean_size": 11.8}}}, {"quantity": "the film's gap, in eV", "methods_and_checks": ["Single points, in VASP unless another code is named, on r²SCAN+rVV10 structures that the learned potential PET-MAD searched, at 0 K with static nuclei. One-shot HSE06 is HSE06's energy and levels on r²SCAN+rVV10's orbitals, without self-consistency. The crystals' ionisation energies in HSE06, one-shot or self-consistent, against 9 from photoemission on oxides and GaN: 7% off on average (our mark is 10%), and 3 are too large in size; the changes between them are 71% off (mark 50%), and 24 of 27 go the right way. This missed our marks. A search with twice the effort, from another seed, found a lower form, by over 0.02 J/m², in 3 of 34 films with an ending or moved ions that keep their phase. The largest gain was 0.09 J/m², or 8% of their mean surface energy. The records give the forms so found, but a film with no such start may have missed as much. One-shot gaps are wider than self-consistent ones by 10% in TiO2, 32% in CeO2, and within 5% of them in our other compounds that had both."], "members": [{"member": "n = 1", "r²SCAN+rVV10": 4.59, "one-shot HSE06": 5.8}, {"member": "n = 2", "r²SCAN+rVV10": 4.73, "one-shot HSE06": 5.95}, {"member": "n = 4", "note": "It was cut through a plane of cations, which left at least one face grooved or stepped, with its outer plane only partly filled. Its layers here are equal groups of cations in order of their heights as cut, and one may span two planes. It lies on another cut of the crystal than the one that breaks the fewest bonds, on which it ended higher or left its phase. Like films may lie on either cut, and a difference between them can be mainly due to that. The bare film that its change counts from lies on another cut of the crystal, so that change includes rearranging the film from one cut to the other. Its cut leaves two unlike faces.", "r²SCAN+rVV10": 4.66, "one-shot HSE06": 5.88}], "agreement": {"margin": 0.05, "one-shot HSE06 against r²SCAN+rVV10": {"on_each_member's_sign": {"agree": 3, "disagree": 0}, "on_each_pair's_order": {"agree": 3, "disagree": 0}, "mean_difference": 1.22, "mean_absolute_difference_as_percent_of_the_mean_size": 26.1, "mean_absolute_difference_in_changes_between_members_as_percent_of_their_mean_size": 7.1}}}, {"quantity": "the crystal's ionisation energy through the film's faces, as their mean, in eV", "methods_and_checks": ["Single points, in VASP unless another code is named, on r²SCAN+rVV10 structures that the learned potential PET-MAD searched, at 0 K with static nuclei. One-shot HSE06 is HSE06's energy and levels on r²SCAN+rVV10's orbitals, without self-consistency. The crystals' ionisation energies in HSE06, one-shot or self-consistent, against 9 from photoemission on oxides and GaN: 7% off on average (our mark is 10%), and 3 are too large in size; the changes between them are 71% off (mark 50%), and 24 of 27 go the right way. This missed our marks. A search with twice the effort, from another seed, found a lower form, by over 0.02 J/m², in 3 of 34 films with an ending or moved ions that keep their phase. The largest gain was 0.09 J/m², or 8% of their mean surface energy. The records give the forms so found, but a film with no such start may have missed as much. One-shot gaps are wider than self-consistent ones by 10% in TiO2, 32% in CeO2, and within 5% of them in our other compounds that had both."], "members": [{"member": "n = 1", "r²SCAN+rVV10": 8.04, "one-shot HSE06": 8.77}, {"member": "n = 2", "r²SCAN+rVV10": 8.55, "one-shot HSE06": 9.28}, {"member": "n = 4", "note": "It was cut through a plane of cations, which left at least one face grooved or stepped, with its outer plane only partly filled. Its layers here are equal groups of cations in order of their heights as cut, and one may span two planes. It lies on another cut of the crystal than the one that breaks the fewest bonds, on which it ended higher or left its phase. Like films may lie on either cut, and a difference between them can be mainly due to that. The bare film that its change counts from lies on another cut of the crystal, so that change includes rearranging the film from one cut to the other. Its cut leaves two unlike faces.", "r²SCAN+rVV10": 9.15, "one-shot HSE06": 9.89}], "agreement": {"margin": 0.05, "one-shot HSE06 against r²SCAN+rVV10": {"on_each_member's_sign": {"agree": 3, "disagree": 0}, "on_each_pair's_order": {"agree": 3, "disagree": 0}, "mean_difference": 0.733, "mean_absolute_difference_as_percent_of_the_mean_size": 8.5, "mean_absolute_difference_in_changes_between_members_as_percent_of_their_mean_size": 0.9}}}, {"quantity": "the energy of the change from the bare film, against free HF and H2O at 0 K, in eV for each (O replaced by 2 F)", "methods_and_checks": ["Single points, in VASP unless another code is named, on r²SCAN+rVV10 structures that the learned potential PET-MAD searched, at 0 K with static nuclei. One-shot HSE06 is HSE06's energy and levels on r²SCAN+rVV10's orbitals, without self-consistency. It hasn't been checked against measurements. A search with twice the effort, from another seed, found a lower form, by over 0.02 J/m², in 3 of 34 films with an ending or moved ions that keep their phase. The largest gain was 0.09 J/m², or 8% of their mean surface energy. The records give the forms so found, but a film with no such start may have missed as much."], "members": [{"member": "n = 1", "r²SCAN+rVV10": -2.529, "r²SCAN": -2.454, "PBEsol": -2.199, "LDA": -2.441, "one-shot HSE06": -2.233}, {"member": "n = 2", "r²SCAN+rVV10": -2.281, "r²SCAN": -2.205, "PBEsol": -1.971, "LDA": -2.236, "one-shot HSE06": -1.993}, {"member": "n = 4", "note": "It was cut through a plane of cations, which left at least one face grooved or stepped, with its outer plane only partly filled. Its layers here are equal groups of cations in order of their heights as cut, and one may span two planes. It lies on another cut of the crystal than the one that breaks the fewest bonds, on which it ended higher or left its phase. Like films may lie on either cut, and a difference between them can be mainly due to that. The bare film that its change counts from lies on another cut of the crystal, so that change includes rearranging the film from one cut to the other. Its cut leaves two unlike faces.", "r²SCAN+rVV10": -1.925, "r²SCAN": -1.886, "PBEsol": -1.653, "LDA": -1.879, "one-shot HSE06": -1.699}], "agreement": {"margin": 0.03, "all methods": {"on_each_member's_sign": {"agree": 3, "disagree": 0}, "on_each_pair's_order": {"agree": 3, "disagree": 0}}, "r²SCAN against r²SCAN+rVV10": {"on_each_member's_sign": {"agree": 3, "disagree": 0}, "on_each_pair's_order": {"agree": 3, "disagree": 0}, "mean_difference": 0.0633, "mean_absolute_difference_as_percent_of_the_mean_size": 2.8, "mean_absolute_difference_in_changes_between_members_as_percent_of_their_mean_size": 6.1}, "PBEsol against r²SCAN+rVV10": {"on_each_member's_sign": {"agree": 3, "disagree": 0}, "on_each_pair's_order": {"agree": 3, "disagree": 0}, "mean_difference": 0.304, "mean_absolute_difference_as_percent_of_the_mean_size": 13.5, "mean_absolute_difference_in_changes_between_members_as_percent_of_their_mean_size": 9.6}, "LDA against r²SCAN+rVV10": {"on_each_member's_sign": {"agree": 3, "disagree": 0}, "on_each_pair's_order": {"agree": 3, "disagree": 0}, "mean_difference": 0.0597, "mean_absolute_difference_as_percent_of_the_mean_size": 2.7, "mean_absolute_difference_in_changes_between_members_as_percent_of_their_mean_size": 7.1}, "one-shot HSE06 against r²SCAN+rVV10": {"on_each_member's_sign": {"agree": 3, "disagree": 0}, "on_each_pair's_order": {"agree": 3, "disagree": 0}, "mean_difference": 0.27, "mean_absolute_difference_as_percent_of_the_mean_size": 12.0, "mean_absolute_difference_in_changes_between_members_as_percent_of_their_mean_size": 11.6}}}, {"quantity": "the mean surface stress, in N/m", "methods_and_checks": ["Single points, in VASP unless another code is named, on r²SCAN+rVV10 structures that the learned potential PET-MAD searched, at 0 K with static nuclei. One-shot HSE06 is HSE06's energy and levels on r²SCAN+rVV10's orbitals, without self-consistency. It hasn't been checked against measurements. A search with twice the effort, from another seed, found a lower form, by over 0.02 J/m², in 3 of 34 films with an ending or moved ions that keep their phase. The largest gain was 0.09 J/m², or 8% of their mean surface energy. The records give the forms so found, but a film with no such start may have missed as much."], "members": [{"member": "n = 1", "r²SCAN+rVV10": 3.42}, {"member": "n = 2", "r²SCAN+rVV10": 1.95}, {"member": "n = 4", "note": "It was cut through a plane of cations, which left at least one face grooved or stepped, with its outer plane only partly filled. Its layers here are equal groups of cations in order of their heights as cut, and one may span two planes. It lies on another cut of the crystal than the one that breaks the fewest bonds, on which it ended higher or left its phase. Like films may lie on either cut, and a difference between them can be mainly due to that. The bare film that its change counts from lies on another cut of the crystal, so that change includes rearranging the film from one cut to the other. Its cut leaves two unlike faces.", "r²SCAN+rVV10": 1.45}]}]}